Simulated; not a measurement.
{"series": "the O vacancy + H₂ → 2 H on its cations, at the vacancy that O204 leaves in a stack of amorphous HfO₂ on amorphous InGa₃Zn₂O₈, and in stacks made from the same glass, by the channel's share of In among In and Ga", "what_changes": "the channel's share of In among In and Ga, and with it the glass's own bonds and built-in field, as it rearranged when its cations were replaced. So a change between members is partly an accident of this small cell, and needn't have the sign of the mean over a film", "about": "These values are gathered from the members' own records, and the series may have further members that aren't given here. A pair of members is compared in the methods that have both. The methods disagree on it if two put it in opposite orders, each by more than any stated margin, and it's otherwise too close to tell if one is within that margin. Signs are counted likewise. A percentage is null where the mean size is within the margin. Agreement between methods doesn't show that they're right.", "quantities": [{"quantity": "the reverse barrier, in eV", "methods_and_checks": ["Plane-wave PAW DFT, with waves that fade out about a cutoff of 510 eV and end at 561, the one k-point (¼, ¼, ¼) and 0.01 eV of Gaussian smearing. A learned potential proposed each route, and r²SCAN and HSE06 each relaxed its ends and its elastic band, unless a member's note says otherwise. The other hybrids are single points on HSE06's path, and the other functionals on r²SCAN's. Each member has its own lowest route, so the partner atoms can differ, as well as what the series changes. A route has a start and an end. Each is this route's own local minimum, with the reactants or the products side by side, and their lowest form can lie well under it. A site alone was relaxed once from the clean stack's structure, with no search for lower forms. Against 10 measured activation energies of H₂'s reaction with dangling bonds and of the H's loss, with zero-point terms, HSE06 was 0.35 eV off on average (16% of their size). That missed our marks, but beat predicting no change between like cases. The others' mean misses were: HISS 0.36 eV (17%), r²SCAN 0.39 eV (18%). At the Si and Ge of a channel, its barriers counted from H₂ in the gas were on average 0.33 eV too low (21%), and its energies to free an H atom 0.48 eV too high (18%). Some of the measured barriers count from H₂ dissolved in the oxide, which could move that first error by 0.1 eV (6%) either way. Those are all in Si, SiGe, SiC or SiO₂, and no other material's, passivant's or step's energy was checked."], "members": [{"member": "25%: a vacancy of O, with amorphous InGa₃Zn₂O₈", "note": "The two functionals' paths differ, so only the values on HSE06's are given here. In HSE06 and r²SCAN the program warned that an end may lie above its minimum, which would make the barrier from it too low. In HSE06 an atom over 5 Å away moves by over 0.4 Å between the ends, so the energies may include a change in the stack itself. In HSE06 the path passes a well of at least 1.16 eV, so it is more than one step, and only one of its tops was climbed. In HSE06 the path dips at least 1.16 eV under its start on that side of the top, so the barrier from that dip is higher. In r²SCAN the path from the end has to climb at least 0.99 eV out of a well past the top, which is more than its barrier. So no rate is given that way. In r²SCAN the path passes a well of at least 0.99 eV, so it is more than one step, and only one of its tops was climbed. In r²SCAN the path dips at least 0.99 eV under its start on that side of the top, so the barrier from that dip is higher. The two paths differ in whether Ga13–O107, Ga14–O115, In32–O192, In38–O98, Ga40–O123, Zn44–O134, Zn54–O103, Zn59–O121, Zn44–O231, Ga1–O96, Ga14–O121, In32–O233, In38–O123, Zn44–O103, Zn52–H262 and Zn53–H262 change, so some of the functionals' spread may come from that. HSE06's end relaxed to another structure than r²SCAN's, with an atom over 0.7 Å away, so their reaction energies and the barriers from there can't be compared.", "HSE06": 1.5, "HISS": 1.86}, {"member": "50%: a vacancy of O, with amorphous InGaZnO₄", "HSE06": 1.23, "HISS": 1.62, "r²SCAN": 0.97, "r²SCAN+rVV10": 0.94, "RPBE": 0.72}], "agreement": {"margin": 0.05, "all methods": {"on_each_member's_sign": {"agree": 2, "disagree": 0}, "on_each_pair's_order": {"agree": 1, "disagree": 0}}, "HISS against HSE06": {"on_each_member's_sign": {"agree": 2, "disagree": 0}, "on_each_pair's_order": {"agree": 1, "disagree": 0}, "mean_difference": 0.375, "mean_absolute_difference_as_percent_of_the_mean_size": 27.5, "mean_absolute_difference_in_changes_between_members_as_percent_of_their_mean_size": 11.1}}}]}